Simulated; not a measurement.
{"formula": "NbCuZn11", "space_group": "C2/m", "property": "electric field gradients and quadrupole couplings", "method": {"name": "r²SCAN", "program": "dft", "known_error": "In our tests on 74 crystals, 83 quadrupole couplings of various elements lay typically 10% from the measured ones, and within 25% four times in five, though small ones can be far off."}, "notes": ["The gradients are for atoms at rest. Vzz is the tensor's principal value of largest size. A coupling is the size of eQVzz/h, for the isotope's tabulated quadrupole moment Q (Stone, IAEA, INDC(NDS)-0833, 2021). A site's number counts its element's sites in the structure's order.", "At Nb, Zn1, Zn2, Zn3 and Zn4, a coarser mesh of k-points may change the gradient by up to a quarter, or by 0.04 × 10²¹ V/m² where it is small."], "caution": "Some of these results are doubtful; see the notes after them.", "structure": {"cell": {"a": 5.09, "b": 11.933, "c": 6.511, "beta": 112.98}, "sites": [["Nb", "2a", 0, 0, 0], ["Cu", "2d", 0, 0.5, 0.5], ["Zn", "2c", 0, 0, 0.5], ["Zn", "4e", 0.25, 0.25, 0], ["Zn", "8j", 0.1006, 0.3963, 0.2103], ["Zn", "8j", 0.184, 0.172, 0.3505]], "relaxed_in": "r²SCAN", "starting_structure": "a calculated one from the Alexandria database"}, "values": {"sites": {"Nb": {"Vzz_1e21_V_per_m2": -3.9, "asymmetry": 0.55, "isotope": "93Nb", "quadrupole_coupling_size_MHz": 30.1, "highest_NQR_line_MHz": 4.9}, "Cu": {"Vzz_1e21_V_per_m2": -1.4, "asymmetry": 0.7, "Vzz_axis": "at 36° to its shortest bond (to Zn)", "isotope": "63Cu", "quadrupole_coupling_size_MHz": 7.45, "highest_NQR_line_MHz": 4.02}, "Zn1": {"Vzz_1e21_V_per_m2": 2.66, "asymmetry": 0.89, "isotope": "67Zn", "quadrupole_coupling_size_MHz": 7.83, "highest_NQR_line_MHz": 2.11}, "Zn2": {"Vzz_1e21_V_per_m2": -2.09, "asymmetry": 0.66, "isotope": "67Zn", "quadrupole_coupling_size_MHz": 6.18, "highest_NQR_line_MHz": 1.73}, "Zn3": {"Vzz_1e21_V_per_m2": 2.55, "asymmetry": 0.5, "isotope": "67Zn", "quadrupole_coupling_size_MHz": 7.51, "highest_NQR_line_MHz": 2.16}, "Zn4": {"Vzz_1e21_V_per_m2": 3.79, "asymmetry": 0.4, "isotope": "67Zn", "quadrupole_coupling_size_MHz": 11.2, "highest_NQR_line_MHz": 3.26}}}, "ground_state": {"method": "r²SCAN", "program": "dft", "energy_above_hull_meV_per_atom": 36, "magnetic_order": "none"}, "notes_on_the_results": {"notes": ["By Löwdin's projections, Cu's d orbitals hold 9.81 electrons, and dxy + dx²−y² − (dxz + dyz)/2 − dz² is +0.01, with z along the axis of Vzz. These counts move charge from anions to cations, so they compare only between sites with like neighbours, and to about 0.03 electron. A positive imbalance makes Vzz more positive, but uneven p orbitals, which aren't counted, often outweigh it.", "Where the asymmetry is near 1, Vzz's sign and axis say little."]}, "run_times": {"this_property": ["r²SCAN single point with electric field gradients, 2 runs (13 atoms): 19 s (540 k-points) and 33 s (1,120 k-points) on 16 vCPUs (AMD EPYC).", "r²SCAN single point (13 atoms, 540 k-points): 26 s on 16 vCPUs (AMD EPYC).", "Together these used 21 vCPU-minutes."]}}